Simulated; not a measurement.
{"formula": "IrV3O9", "space_group": "C2/c", "property": "point defect", "of": {"defect": "Ir vacancy"}, "method": {"name": "HSE06 supercell at one k-point, with the atoms held where r²SCAN left them after a search in PBEsol, and corrected for its size", "program": "VASP 6.6.1, with our DFT code for the band gap and the permittivities, and pydefect 0.10.1 for the correction"}, "notes": ["Charges from +1 to −3 were calculated, in a supercell of 78 atoms whose images lie 10.1 Å apart. There, at one mean-value k-point, away from Γ, VASP relaxed 31 defect structures with PBEsol, and then, with r²SCAN, the best at each charge that the defect held. A relaxation stops, often at its first step in the second functional, once it is predicted to gain under 4 meV more in the first or 8 meV in the second, and that gain is counted. One that runs out of steps may have up to 50 meV left. The size correction (after Kumagai and Oba) uses a static permittivity of 10.7 to 13.1 by axis."], "caution": "Some of these results are doubtful; see the notes after them.", "structure": {"cell": {"a": 14.072, "b": 6.981, "c": 10.053, "beta": 126}, "sites": [["Ir", "4c", 0.25, 0.25, 0], ["V", "4e", 0, 0.4746, 0.25], ["V", "8f", 0.1221, 0.1002, 0.1814], ["O", "4a", 0, 0, 0], ["O", "8f", 0.0732, 0.327, 0.1953], ["O", "8f", 0.1026, 0.3922, 0.9095], ["O", "8f", 0.1619, 0.0392, 0.8418], ["O", "8f", 0.2314, 0.1254, 0.1613]], "relaxed_in": "r²SCAN", "starting_structure": "a calculated one from the Alexandria database"}, "values": {"host_band_gap_eV": 1.67, "stable_charges": null, "transition_levels": [{"charges": "0/-1", "above_valence_band_eV": null, "below_conduction_band_eV": null}, {"charges": "-1/-2", "above_valence_band_eV": null, "below_conduction_band_eV": null}, {"charges": "-2/-3", "above_valence_band_eV": null, "below_conduction_band_eV": null}]}, "ground_state": {"method": "r²SCAN", "program": "our DFT code", "energy_above_hull_meV_per_atom": 4, "magnetic_order": "none"}, "notes_on_the_results": {"notes": ["VASP then ran HSE06 on two of the defect's structures and on the perfect cell, with the atoms held. Those are the states that were stable in r²SCAN or might become so, and the hybrid hasn't tested any other charge. The valence-band top is the perfect cell's highest level, moved by r²SCAN's step from its k-point to the true top, and the gap of 1.7 eV is HSE06's by our DFT code. These values leave out spin–orbit coupling, which narrows the ground state's gap by 0.07 eV.", "As the Fermi level rises through the gap, the defect's charge seems to go from 0 to −1, then −2, then −3. (0/−1) isn't settled: at a charge of 0, a further hole may well be held like the one before it, but this method can't show by how much. (−1/−2) isn't settled: at a charge of −1, a further hole may well be held like the one before it, but this method can't show by how much. (−2/−3) isn't settled: at a charge of −2, no state was found that holds its hole, but with a calculated band mass of 1.6 free-electron masses that would be bound too tightly for a hydrogen-like model. It isn't known whether the defect can turn positive.", "Counting from the valence-band top, the study from r²SCAN's energies, in the same gap, has (0/−1) not settled; (−1/−2) not settled; (−2/−3) not settled. Not all of that study's levels are settled.", "At a charge of −3, its 6 nearest O (at first 1.98 Å away) move by 0.3 to 0.6 Å outwards.", "In HSE06 some of the charge is in a band at a charge of −2, so that state is left out.", "At a charge of +1 and −1 at least one starting structure didn't settle, or rearranged the whole cell, and is left out. At a charge of −1 or above, the vacancy's holes can bond the anions around it in many ways. So further starting structures brought those anions together, or moved one towards the empty site. The most promising new structures, if any, were also relaxed in r²SCAN, and count where it finds them clearly lower. A still lower one isn't ruled out.", "These further numbers aren't settled. A state at a charge of −2 isn't counted, since some of the charge is in a band. If it is counted, then by HSE06's own states, at −2 and −3, (−2/−3) lies 0.38 eV above the valence-band top. The energy of so spread a hole depends on the cell. At its one k-point, the perfect crystal's highest filled level lies 0.10 eV below the valence-band top, and the hole gains up to 0.11 eV by exchange with itself.", "The remaining notes are on the crystal's structure and ground state.", "In our tests on compounds of Rh, Ir, Pd, Pt or Au with oxygen or a halogen, so narrow a gap in r²SCAN was typically 45 to 65% narrower than HSE06's, which may itself be too wide."], "on_the_method": {"known_error": "This sort of defect wasn't checked systematically, but donors' levels deeper than 0.1 eV were 0.3 eV from measured ones on average, and anion vacancies' 0.5 eV."}}, "run_times": {"this_property": ["Our DFT code, r²SCAN single point (26 atoms, 30 k-points): 15 s on 4 vCPUs (Intel Xeon).", "Our DFT code, HSE06 single point with band energies (26 atoms, 45 k-points, bands at 3 k-points): 7.9 min on 16 vCPUs (Intel Xeon).", "Our DFT code, r²SCAN single point with band energies (26 atoms, 60 k-points, bands at 4 k-points): 13 s on 16 vCPUs (Intel Xeon).", "Our DFT code, r²SCAN DFPT Γ-point phonons, permittivity and Born charges with their ground state (26 atoms, 60 k-points, further k-points of its own for the field's response): 5.2 min on 16 vCPUs (Intel Xeon).", "pydefect, finite-size charge corrections, 33 runs: 1 to 3 s each on 4 vCPUs, summing to 72 s.", "Its runs, timed or not, include those on the perfect crystal, and the semilocal search for the defect's structures."]}}